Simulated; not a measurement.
{"material": "amorphous Mg₀.₇B₀.₃O₁.₁₅ on monolayer WS₂", "family": "amorphous insulators on monolayer channels", "design": {"channel": "WS2", "host": "Mg", "guest": "B", "share": 0.3, "nitrogen": 0}, "what": "one periodic stack of amorphous Mg₀.₇B₀.₃O₁.₁₅ and monolayer WS₂, with two interfaces", "formula": "Mg47W12B20H8O81S24", "method": "A stack is periodic, with one perfect trigonal prismatic sheet of 12 formula units between the two faces of a film of the insulator. The film was melted and quenched alone by the learned potential PET-MAD, with every mass set to 25 u, and four hydrogens on each face, which extra anions balance (two H₂O in an oxide). Restraints kept it within 21 Å, the anions apart, and each hydrogen on an anion near its face. That potential, with D3's dispersion, laid the sheet on the film and set the stack's height. Then r²SCAN+rVV10 relaxed its atoms for up to about eight steps at Γ, and r²SCAN at one other k-point lined up the sheet and the film's middle by the potentials at their atoms. The insulator's edges are medians over 6 cells of the glass alone, which PET-MAD quenched and r²SCAN relaxed. They are from PBE0 with 1/ε∞ of exact exchange, in one snapshot of PET-MAD's zero-point and 300 K vibrations. The sheet is cut from the 2H crystal, as r²SCAN+rVV10 relaxes that. Its edges are the free sheet's in HSE06, each moved as spin–orbit coupling moves r²SCAN's. The code is our DFT code, but for the crystal, the spin–orbit shifts and the glass's ε∞, which are VASP's.", "check_against_measurements": {"summary": "This method failed its check, against 20 barriers for holes by photoemission on MoS₂ and WS₂ of one or more layers. A change of insulator was 1.31 eV off (root mean square), where 0.5 was allowed and predicting no change gives 1.28. The values were 1.0 eV off, and the worst, one each of TiO₂ and ZnO, 2.5 eV. Three changes of channel on silica were 0.95 eV off, against 0.57. Six conduction edges by internal photoemission were from 0.4 eV too low to 1.4 eV too high. These figures are from before hydrogen was tethered to the anions in the melt. The channel's gap, which the barrier for electrons subtracts, is unchecked, as are the density, the permittivity and the bonds.", "properties": {}}, "caveats": ["The barriers rest on the dipoles of the film's faces, which the potential and the assumed amount of hydrogen set, and the standard errors leave that out. The potential feels no long-range field, and nothing keeps a film unpolarised. So a stack's barriers are for the film's middle, between faces whose own can differ by 2 eV. An insulator that is grown on a sheet may meet it quite differently, and its screening of the sheet's gap isn't included.", "A stack has a gap if r²SCAN gives it over 0.3 eV at its one k-point. The others are averaged in, and the mean is unsound if they are the majority.", "By our own rule, a cell is partly crystallised if its cations' strongest Bragg peak is over half a perfect crystal's. Glassy ones have 0.15 to 0.4 of it, and some lie between.", "The hybrid's gaps of these glasses can miss those of real films by about 2 eV either way. Silica's is 9.9 eV against a measured 8.9 (Afanas'ev and Stesmans, 2000).", "The quick quench leaves defects in some films, such as molecules of water, or silicon with under four anions."], "this_stack": {"electron_barrier_ev": 2.74, "hole_barrier_ev": 2.213, "r2scan_gap_at_one_k_point_ev": 2.332}, "mean_of_all_stacks": {"electron_barrier_ev": 3.022, "hole_barrier_ev": 1.932, "percent_with_a_gap": 100.0}, "partly_crystallised": false, "strongest_bragg_peak_of_the_cations": 0.15, "closest_pair_across_without_hydrogen": {"atoms": "S–O", "angstrom": 2.95}, "hydrogens_on_no_anion": 0, "quench_ps": 15.6, "structure_from_learned_potential": {"lattice_angstrom": [[10.97, 0.0, 0.0], [-5.485, 9.5, 0.0], [0.0, 0.0, 25.052]], "sites_fractional": [["W", 0.1847, 0.682, 0.0573], ["S", 0.8516, 0.3483, 0.9962], ["S", 0.8515, 0.3492, 0.1205], ["W", 0.3517, 0.0152, 0.0574], ["S", 0.0174, 0.681, 0.9948], ["S", 0.0178, 0.6837, 0.1186], ["W", 0.1856, 0.182, 0.0579], ["S", 0.8511, 0.8494, 0.995], ["S", 0.8511, 0.8479, 0.1191], ["W", 0.3515, 0.5153, 0.0578], ["S", 0.019, 0.1821, 0.9965], ["S", 0.0182, 0.1814, 0.1206], ["W", 0.5172, 0.8478, 0.058], ["S", 0.1837, 0.5139, 0.9955], ["S", 0.1845, 0.516, 0.12], ["W", 0.5179, 0.3485, 0.0577], ["S", 0.1855, 0.0161, 0.9948], ["S", 0.1851, 0.015, 0.1192], ["W", 0.6837, 0.6814, 0.0574], ["S", 0.3512, 0.3485, 0.9954], ["S", 0.3518, 0.3491, 0.1203], ["W", 0.8515, 0.0153, 0.0581], ["S", 0.5172, 0.6818, 0.9953], ["S", 0.5181, 0.6819, 0.1202], ["W", 0.6846, 0.1817, 0.0582], ["S", 0.3514, 0.8481, 0.9951], ["S", 0.35, 0.8482, 0.1201], ["W", 0.8509, 0.5152, 0.0577], ["S", 0.5192, 0.1823, 0.9954], ["S", 0.5177, 0.1818, 0.1201], ["W", 0.0185, 0.8495, 0.0567], ["S", 0.6847, 0.5148, 0.9953], ["S", 0.685, 0.5158, 0.1199], ["W", 0.0182, 0.3482, 0.0582], ["S", 0.6849, 0.0154, 0.996], ["S", 0.6845, 0.0149, 0.1205], ["Mg", 0.8252, 0.5613, 0.51], ["O", 0.838, 0.5248, 0.591], ["Mg", 0.008, 0.9868, 0.2744], ["O", 0.7697, 0.8756, 0.5109], ["Mg", 0.5879, 0.432, 0.71], ["Mg", 0.0877, 0.8616, 0.5684], ["B", 0.3269, 0.0789, 0.5102], ["O", 0.4927, 0.8247, 0.2608], ["O", 0.4649, 0.1925, 0.791], ["Mg", 0.8908, 0.4032, 0.7402], ["O", 0.1444, 0.866, 0.4073], ["B", 0.5238, 0.4264, 0.3372], ["O", 0.1802, 0.7465, 0.5537], ["O", 0.8853, 0.0751, 0.2599], ["Mg", 0.3027, 0.3834, 0.6502], ["Mg", 0.7244, 0.5374, 0.8132], ["B", 0.6059, 0.2395, 0.7867], ["O", 0.6331, 0.3292, 0.6313], ["Mg", 0.953, 0.728, 0.3807], ["O", 0.1959, 0.6544, 0.4383], ["O", 0.1613, 0.4326, 0.4104], ["O", 0.2307, 0.0948, 0.2778], ["Mg", 0.3596, 0.4862, 0.4253], ["O", 0.6975, 0.8627, 0.7298], ["O", 0.079, 0.1714, 0.555], ["O", 0.7982, 0.8077, 0.4035], ["Mg", 0.092, 0.7615, 0.2644], ["O", 0.5067, 0.6813, 0.4197], ["O", 0.4989, 0.5903, 0.6782], ["O", 0.897, 0.2144, 0.8937], ["O", 0.2116, 0.1168, 0.3984], ["O", 0.3741, 0.8057, 0.663], ["Mg", 0.1282, 0.1231, 0.4835], ["O", 0.0339, 0.5832, 0.2283], ["O", 0.697, 0.3689, 0.7598], ["O", 0.9795, 0.3572, 0.7986], ["O", 0.0202, 0.839, 0.6439], ["Mg", 0.6673, 0.6034, 0.4214], ["Mg", 0.4996, 0.4107, 0.5121], ["O", 0.5162, 0.8333, 0.5614], ["Mg", 0.0501, 0.5038, 0.2962], ["O", 0.2788, 0.6484, 0.298], ["Mg", 0.1441, 0.5536, 0.5587], ["Mg", 0.8005, 0.9739, 0.4393], ["O", 0.0161, 0.3804, 0.5978], ["Mg", 0.557, 0.0415, 0.3965], ["O", 0.8251, 0.0101, 0.8025], ["O", 0.3111, 0.5975, 0.7613], ["B", 0.4667, 0.946, 0.6786], ["Mg", 0.4481, 0.2365, 0.417], ["O", 0.7534, 0.4326, 0.8703], ["O", 0.9137, 0.7685, 0.5276], ["O", 0.9182, 0.8395, 0.3246], ["O", 0.3869, 0.2845, 0.6968], ["O", 0.4097, 0.4098, 0.5809], ["O", 0.0107, 0.6065, 0.7149], ["O", 0.0718, 0.2178, 0.3199], ["Mg", 0.7274, 0.2031, 0.6256], ["O", 0.3551, 0.2086, 0.4945], ["O", 0.9718, 0.149, 0.4564], ["Mg", 0.4166, 0.0854, 0.3055], ["Mg", 0.9638, 0.9099, 0.8227], ["O", 0.6826, 0.8042, 0.3213], ["Mg", 0.4708, 0.716, 0.6242], ["O", 0.0526, 0.4503, 0.4918], ["O", 0.6308, 0.1251, 0.3161], ["O", 0.8817, 0.2964, 0.6767], ["O", 0.4506, 0.8333, 0.3705], ["O", 0.5927, 0.916, 0.4466], ["B", 0.0364, 0.1325, 0.6068], ["Mg", 0.2658, 0.2499, 0.3291], ["Mg", 0.3389, 0.9901, 0.7709], ["Mg", 0.3804, 0.3131, 0.7807], ["O", 0.4959, 0.9899, 0.7294], ["O", 0.6288, 0.2302, 0.4293], ["O", 0.4209, 0.468, 0.3323], ["O", 0.6626, 0.5105, 0.3476], ["Mg", 0.857, 0.8816, 0.6649], ["O", 0.6665, 0.1687, 0.8083], ["Mg", 0.6278, 0.9813, 0.7839], ["O", 0.4653, 0.2804, 0.3334], ["B", 0.3587, 0.4903, 0.5597], ["Mg", 0.5445, 0.7357, 0.5013], ["O", 0.3741, 0.5262, 0.5067], ["O", 0.9471, 0.9643, 0.7352], ["B", 0.3497, 0.726, 0.7869], ["B", 0.8228, 0.9471, 0.7553], ["Mg", 0.1731, 0.7946, 0.4778], ["B", 0.7962, 0.8169, 0.348], ["O", 0.0421, 0.6554, 0.333], ["Mg", 0.9615, 0.2529, 0.5263], ["B", 0.0115, 0.3684, 0.6516], ["Mg", 0.9986, 0.1879, 0.833], ["O", 0.863, 0.3301, 0.3451], ["O", 0.8956, 0.037, 0.6175], ["O", 0.1305, 0.1848, 0.6487], ["O", 0.3723, 0.0369, 0.3838], ["O", 0.6783, 0.7611, 0.6232], ["Mg", 0.1511, 0.4055, 0.7616], ["O", 0.8879, 0.7164, 0.806], ["Mg", 0.2336, 0.745, 0.3646], ["Mg", 0.6288, 0.1881, 0.5059], ["O", 0.256, 0.9924, 0.6189], ["Mg", 0.3806, 0.8969, 0.5789], ["Mg", 0.9065, 0.6316, 0.6573], ["Mg", 0.0626, 0.7523, 0.7737], ["Mg", 0.725, 0.9621, 0.57], ["O", 0.1792, 0.2521, 0.7807], ["O", 0.0154, 0.3284, 0.2522], ["O", 0.5456, 0.5037, 0.7812], ["O", 0.197, 0.9606, 0.7117], ["B", 0.2349, 0.0047, 0.3961], ["O", 0.7557, 0.155, 0.5513], ["B", 0.5151, 0.808, 0.4114], ["O", 0.1858, 0.977, 0.5061], ["Mg", 0.2086, 0.6481, 0.7039], ["O", 0.6549, 0.3713, 0.536], ["Mg", 0.755, 0.4085, 0.3866], ["Mg", 0.4285, 0.1736, 0.6432], ["Mg", 0.9922, 0.2489, 0.3901], ["O", 0.4276, 0.0464, 0.5235], ["O", 0.3061, 0.8766, 0.2812], ["Mg", 0.6792, 0.9653, 0.2893], ["B", 0.1339, 0.512, 0.4472], ["O", 0.3033, 0.5463, 0.5949], ["O", 0.4945, 0.4247, 0.4345], ["B", 0.9863, 0.2024, 0.2775], ["O", 0.0424, 0.0587, 0.8753], ["Mg", 0.4742, 0.6714, 0.3169], ["B", 0.7614, 0.1895, 0.3421], ["O", 0.7863, 0.0935, 0.3691], ["O", 0.1667, 0.9528, 0.8124], ["B", 0.7905, 0.7635, 0.5164], ["O", 0.1338, 0.4373, 0.6838], ["O", 0.0365, 0.8748, 0.2219], ["O", 0.5249, 0.0439, 0.6375], ["Mg", 0.8273, 0.3095, 0.8516], ["O", 0.4815, 0.793, 0.8069], ["B", 0.6359, 0.6536, 0.6588], ["O", 0.6724, 0.6322, 0.5056], ["O", 0.2583, 0.7758, 0.7792], ["O", 0.841, 0.5734, 0.4329], ["B", 0.3598, 0.7856, 0.2765], ["Mg", 0.1447, 0.1199, 0.721], ["B", 0.1608, 0.9311, 0.6597], ["B", 0.7064, 0.4105, 0.5879], ["O", 0.7291, 0.6178, 0.6796], ["Mg", 0.5288, 0.6651, 0.7582], ["H", 0.0818, 0.5748, 0.1979], ["H", 0.9624, 0.8193, 0.1972], ["H", 0.2384, 0.0889, 0.2396], ["H", 0.9569, 0.3159, 0.2216], ["H", 0.8388, 0.1356, 0.9159], ["H", 0.7563, 0.4619, 0.9066], ["H", 0.0102, 0.052, 0.9113], ["H", 0.1871, 0.9849, 0.8489]]}, "structure_after_r2scan": {"lattice_angstrom": [[10.97, 0.0, 0.0], [-5.485, 9.5, 0.0], [0.0, 0.0, 25.052]], "sites_fractional": [["W", 0.2072, 0.7132, 0.0546], ["S", 0.8742, 0.3792, 0.9928], ["S", 0.8739, 0.3799, 0.118], ["W", 0.3742, 0.0463, 0.0551], ["S", 0.0404, 0.7131, 0.9917], ["S", 0.0404, 0.7142, 0.1162], ["W", 0.2082, 0.2131, 0.0556], ["S", 0.8729, 0.88, 0.9924], ["S", 0.8735, 0.8796, 0.1171], ["W", 0.3743, 0.5463, 0.0553], ["S", 0.0425, 0.2137, 0.9933], ["S", 0.0411, 0.213, 0.1184], ["W", 0.5397, 0.8786, 0.0558], ["S", 0.2071, 0.5456, 0.9924], ["S", 0.2077, 0.5469, 0.1175], ["W", 0.5408, 0.3796, 0.0553], ["S", 0.2086, 0.0475, 0.9922], ["S", 0.2075, 0.0459, 0.1177], ["W", 0.7064, 0.7127, 0.055], ["S", 0.3742, 0.3795, 0.9926], ["S", 0.3747, 0.3799, 0.1181], ["W", 0.8743, 0.0471, 0.0554], ["S", 0.5399, 0.7129, 0.9926], ["S", 0.5405, 0.7124, 0.1182], ["W", 0.7073, 0.213, 0.0554], ["S", 0.3745, 0.8798, 0.9924], ["S", 0.3727, 0.8789, 0.1181], ["W", 0.8739, 0.5463, 0.0549], ["S", 0.5411, 0.2131, 0.9925], ["S", 0.5403, 0.2127, 0.118], ["W", 0.0411, 0.8806, 0.0544], ["S", 0.7067, 0.5463, 0.9925], ["S", 0.7078, 0.5467, 0.1178], ["W", 0.0406, 0.3793, 0.0554], ["S", 0.7057, 0.045, 0.9935], ["S", 0.7071, 0.0462, 0.1183], ["Mg", 0.8162, 0.5485, 0.5105], ["O", 0.8293, 0.5163, 0.5919], ["Mg", 0.0033, 0.9824, 0.2728], ["O", 0.7733, 0.8704, 0.5103], ["Mg", 0.5779, 0.4167, 0.7105], ["Mg", 0.0829, 0.8566, 0.5713], ["B", 0.3195, 0.0728, 0.5123], ["O", 0.4941, 0.8254, 0.2601], ["O", 0.4581, 0.1833, 0.793], ["Mg", 0.885, 0.3946, 0.741], ["O", 0.1271, 0.8595, 0.408], ["B", 0.5209, 0.4193, 0.3374], ["O", 0.1719, 0.7393, 0.5549], ["O", 0.8849, 0.0737, 0.2604], ["Mg", 0.2951, 0.3757, 0.6511], ["Mg", 0.7204, 0.5312, 0.8119], ["B", 0.5988, 0.2296, 0.7883], ["O", 0.6246, 0.3192, 0.6322], ["Mg", 0.944, 0.7149, 0.3777], ["O", 0.1847, 0.6526, 0.4393], ["O", 0.1587, 0.4331, 0.4115], ["O", 0.224, 0.089, 0.278], ["Mg", 0.3541, 0.4799, 0.4272], ["O", 0.6928, 0.8538, 0.7305], ["O", 0.0689, 0.162, 0.5556], ["O", 0.7946, 0.799, 0.401], ["Mg", 0.0935, 0.7662, 0.2642], ["O", 0.5038, 0.6732, 0.4204], ["O", 0.491, 0.578, 0.6794], ["O", 0.8903, 0.2054, 0.8952], ["O", 0.2057, 0.1126, 0.3983], ["O", 0.3702, 0.7958, 0.6644], ["Mg", 0.1218, 0.1176, 0.4843], ["O", 0.0423, 0.5926, 0.2252], ["O", 0.6899, 0.3578, 0.7607], ["O", 0.974, 0.3487, 0.7994], ["O", 0.009, 0.8277, 0.646], ["Mg", 0.662, 0.5961, 0.4209], ["Mg", 0.4921, 0.4025, 0.5124], ["O", 0.5153, 0.8255, 0.5623], ["Mg", 0.068, 0.514, 0.2919], ["O", 0.281, 0.6471, 0.2963], ["Mg", 0.1375, 0.5476, 0.5605], ["Mg", 0.7989, 0.968, 0.4374], ["O", 0.0105, 0.373, 0.5988], ["Mg", 0.5434, 0.0288, 0.3982], ["O", 0.8166, 0.0018, 0.804], ["O", 0.3058, 0.5883, 0.7626], ["B", 0.4612, 0.9367, 0.6798], ["Mg", 0.4374, 0.2258, 0.4177], ["O", 0.7598, 0.4345, 0.8701], ["O", 0.9163, 0.7587, 0.5246], ["O", 0.9134, 0.8297, 0.3211], ["O", 0.3758, 0.2701, 0.6982], ["O", 0.4031, 0.4006, 0.5822], ["O", 0.0055, 0.5969, 0.7157], ["O", 0.0714, 0.2223, 0.3202], ["Mg", 0.7212, 0.1935, 0.6265], ["O", 0.3477, 0.2016, 0.4946], ["O", 0.9672, 0.1459, 0.4564], ["Mg", 0.4147, 0.0807, 0.3063], ["Mg", 0.9634, 0.9054, 0.8223], ["O", 0.678, 0.7934, 0.3188], ["Mg", 0.469, 0.7084, 0.6253], ["O", 0.0477, 0.447, 0.493], ["O", 0.6236, 0.1161, 0.3199], ["O", 0.8753, 0.2873, 0.6777], ["O", 0.4456, 0.8242, 0.3713], ["O", 0.589, 0.908, 0.4475], ["B", 0.0278, 0.1242, 0.6075], ["Mg", 0.2621, 0.2453, 0.329], ["Mg", 0.3327, 0.9809, 0.7728], ["Mg", 0.3733, 0.3033, 0.7829], ["O", 0.4895, 0.9812, 0.7308], ["O", 0.6159, 0.2169, 0.431], ["O", 0.4197, 0.4621, 0.3306], ["O", 0.6601, 0.5024, 0.3481], ["Mg", 0.8478, 0.8732, 0.6668], ["O", 0.6591, 0.1596, 0.8112], ["Mg", 0.621, 0.973, 0.7855], ["O", 0.4607, 0.2723, 0.3348], ["B", 0.3542, 0.4831, 0.5609], ["Mg", 0.5442, 0.7288, 0.5019], ["O", 0.3732, 0.5197, 0.5079], ["O", 0.9429, 0.9605, 0.737], ["B", 0.3444, 0.717, 0.7883], ["B", 0.8166, 0.9399, 0.7567], ["Mg", 0.1343, 0.7764, 0.4789], ["B", 0.7919, 0.8074, 0.3455], ["O", 0.045, 0.6535, 0.3311], ["Mg", 0.9558, 0.2481, 0.5263], ["B", 0.0055, 0.3598, 0.6526], ["Mg", 0.9924, 0.1803, 0.8332], ["O", 0.854, 0.3154, 0.3522], ["O", 0.8869, 0.0277, 0.6187], ["O", 0.1225, 0.1776, 0.6491], ["O", 0.3581, 0.0216, 0.384], ["O", 0.6735, 0.7465, 0.6245], ["Mg", 0.1458, 0.3971, 0.7626], ["O", 0.8838, 0.711, 0.8054], ["Mg", 0.2318, 0.7464, 0.3666], ["Mg", 0.6199, 0.1791, 0.5075], ["O", 0.246, 0.9819, 0.6231], ["Mg", 0.3753, 0.8856, 0.5786], ["Mg", 0.8983, 0.6204, 0.6587], ["Mg", 0.0588, 0.7465, 0.7731], ["Mg", 0.7234, 0.9576, 0.5683], ["O", 0.172, 0.2426, 0.7823], ["O", 0.0044, 0.3268, 0.2537], ["O", 0.5385, 0.4929, 0.7822], ["O", 0.1821, 0.9422, 0.7156], ["B", 0.2224, 0.9963, 0.3964], ["O", 0.7503, 0.1487, 0.5516], ["B", 0.5112, 0.7994, 0.4122], ["O", 0.1787, 0.9709, 0.5081], ["Mg", 0.2037, 0.6389, 0.7048], ["O", 0.6461, 0.3626, 0.5369], ["Mg", 0.7457, 0.3955, 0.3886], ["Mg", 0.4207, 0.1632, 0.6426], ["Mg", 0.9885, 0.2491, 0.3907], ["O", 0.4214, 0.0444, 0.5285], ["O", 0.3061, 0.8755, 0.2804], ["Mg", 0.6783, 0.9608, 0.2914], ["B", 0.128, 0.5108, 0.4481], ["O", 0.2987, 0.5401, 0.5957], ["O", 0.4888, 0.4167, 0.4343], ["B", 0.9829, 0.2023, 0.2786], ["O", 0.0341, 0.0503, 0.8766], ["Mg", 0.4713, 0.664, 0.315], ["B", 0.7542, 0.1761, 0.3459], ["O", 0.7815, 0.0759, 0.3678], ["O", 0.1639, 0.9433, 0.8162], ["B", 0.7926, 0.7569, 0.5148], ["O", 0.128, 0.4283, 0.6849], ["O", 0.0382, 0.8766, 0.219], ["O", 0.5185, 0.0343, 0.6386], ["Mg", 0.8229, 0.3025, 0.8523], ["O", 0.4763, 0.7842, 0.8086], ["B", 0.6291, 0.6397, 0.6605], ["O", 0.672, 0.6263, 0.5049], ["O", 0.2528, 0.7664, 0.7804], ["O", 0.838, 0.5646, 0.433], ["B", 0.3613, 0.7857, 0.2756], ["Mg", 0.1409, 0.1148, 0.7209], ["B", 0.1493, 0.9175, 0.6631], ["B", 0.6978, 0.4017, 0.5889], ["O", 0.7206, 0.6027, 0.6824], ["Mg", 0.5216, 0.6544, 0.759], ["H", 0.0913, 0.5894, 0.1942], ["H", 0.9608, 0.8131, 0.1969], ["H", 0.2341, 0.0826, 0.24], ["H", 0.9475, 0.3123, 0.2224], ["H", 0.8232, 0.1175, 0.9111], ["H", 0.7977, 0.4923, 0.9013], ["H", 0.9891, 0.0401, 0.9105], ["H", 0.185, 0.9721, 0.853]]}, "definitions": "The barrier for holes is the channel's valence edge less the insulator's, and that for electrons is the insulator's conduction edge less the channel's. By our own rule, the glass's valence edge passes over one filled level for every 20 anions, which in oxides usually puts it 0.2 to 0.7 eV under the highest, and with nitrogen can put it further. Its conduction edge passes over up to as many empty levels that are spread over fewer than ten atoms.", "run_times": ["r²SCAN and HSE06 on the channel in our DFT code, 2 runs (3 to 12 atoms): 22 to 28 s each on 16 vCPUs (AMD EPYC, Intel Xeon).", "melt, quench and vibrations of the glass with PET-MAD, 6 runs (129 atoms): 2,353 to 2,825 s each on 4 vCPUs (AMD EPYC).", "r²SCAN relaxation of the glass in our DFT code, 6 runs (129 atoms): 136 to 597 s each on 16 vCPUs (AMD EPYC, Intel Xeon).", "levels of the glass in our DFT code, once with HSE06 and twice with dielectric-dependent PBE0, 6 runs (129 atoms): 251 to 660 s each on 16 vCPUs (Intel Xeon).", "melt and quench of the film with PET-MAD, 16 runs (156 atoms): 1,926 to 3,214 s each on 4 vCPUs (AMD EPYC).", "relaxation of the sheet on the film with PET-MAD and D3, 16 runs (192 atoms): 480 to 947 s each on 4 vCPUs (AMD EPYC, Intel Xeon).", "r²SCAN+rVV10 relaxation of the stack in our DFT code, 16 runs (192 atoms): 54 to 220 s each on 16 vCPUs (AMD EPYC, Intel Xeon)."]}